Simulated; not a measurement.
{"formula": "PtZnAl4", "space_group": "I4_1/amd", "property": "electric field gradients and quadrupole couplings", "method": {"name": "r²SCAN", "program": "dft", "known_error": "In our tests on 74 crystals, 83 quadrupole couplings of various elements lay typically 10% from the measured ones, and within 25% four times in five, though small ones can be far off."}, "notes": ["Spin–orbit coupling is left out, which can move the gradients at and beside Pt. In our tests it moved some heavy elements' by next to nothing, and Bi's in Bi₂Se₃ by over half."], "caution": "Some of these results are doubtful; see the notes after them.", "values": {"sites": null}, "structure": {"origin_choice": 2, "cell": {"a": 5.905, "c": 11.812}, "sites": [["Pt", "4a", 0, 0.75, 0.125], ["Zn", "4b", 0, 0.25, 0.375], ["Al", "16f", 0.2453, 0, 0]], "relaxed_in": "r²SCAN", "starting_structure": "a calculated one from the Alexandria database"}, "ground_state": {"method": "r²SCAN", "program": "dft", "energy_above_hull_meV_per_atom": 0, "magnetic_order": "none"}, "notes_on_the_results": {"notes": ["The gradients are for atoms at rest. Vzz is the tensor's principal value of largest size, in 10²¹ V/m², and η its asymmetry. None is given as a value, since a gradient at Pt didn't settle.", "The gradient at Pt didn't settle, since its Vzz of about −1.86 changes by 0.51 on a coarser mesh of k-points.", "Vzz at other sites: Zn +0.40, Al −1.40 (with η = 0.95, so of unsure sign).", "At another element's site that isn't called unsure, a coarser mesh of k-points may change the gradient by up to a quarter, or by 0.04 × 10²¹ V/m² where it is small.", "The remaining notes are on the crystal's structure and ground state.", "The crystal's relaxation began in space group Fddd with 12 atoms in the primitive cell, and ended within 0.03 Å of the higher symmetry of space group I4_1/amd."]}, "run_times": {"this_property": ["r²SCAN single point with electric field gradients (12 atoms, 972 k-points, 800 eV cutoff): 23 s on 16 vCPUs (AMD EPYC).", "r²SCAN single point with electric field gradients (12 atoms, 432 k-points, 800 eV cutoff): 42 s on 4 vCPUs (AMD EPYC).", "Together these used 8.9 vCPU-minutes."]}}